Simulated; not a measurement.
{"formula": "Mg6NiRh2", "space_group": "P4_2/mnm", "property": "relaxed structure and formation energy", "method": {"name": "r²SCAN", "program": "dft", "known_error": "On alloys and other crystals with few anions or none in our tests, it missed measured formation enthalpies by 0.05 eV per atom and volumes by 1.5% on average. Its competing phases and elements may have used any of our builds. Put on one zero, their energies agreed within 0.13 meV per atom in nine of ten, but about one magnetic run in fifty ended in another state."}, "notes": ["A learned potential took the relaxation's first steps, and DFT finished it. No distortion of lower symmetry was looked for, except any that an order of spins or orbitals brings, so the crystal may be unstable against one.", "The hull is built from a list of measured and predicted phases of these elements, in the same method. Most of those were relaxed by a learned potential and then loosely by DFT, which in a few left the potential's cell as it was.", "In our tests the cohesive energies of 22 transition metals missed by 0.4 eV per atom on average, and a compound carries its elements' errors in proportion.", "The states at the Fermi level are averaged over about 0.1 eV.", "A label such as Mg1 counts that element's sites, in the structure's order.", "The formation energy is relative to hcp Mg, ferromagnetic fcc Ni and fcc Rh.", "Our list of phases has no other structure of this formula, so none was compared."], "values": {"formation_energy_eV_per_atom": -0.295, "energy_above_hull_meV_per_atom": 33, "cohesive_energy_eV_per_atom": 3.16, "band_gap_eV": 0.0, "states_at_fermi_level_per_eV_per_atom": 0.49, "unenhanced_sommerfeld_coefficient_mJ_per_K2_per_mol_of_atoms": 1.17, "density_g_per_cm3": 4.6, "volume_Å3_per_atom": 16.46, "magnetic_order": "none", "dimensions_of_bonding": 3, "is_polar": false, "nearest_neighbours_Å": {"Mg–Ni": 2.57, "Mg–Rh": 2.72}, "neighbours": {"Mg1": "2 Ni at 2.61 Å, 4 Rh (2 at 2.78 and 2 at 2.97 Å) and 7 Mg (1 at 2.89, 2 at 2.90 and 4 at 2.95 Å)", "Mg2": "1 Ni at 2.57 Å, 3 Rh (1 at 2.72 and 2 at 2.74 Å) and 9 Mg at 2.90 to 3.24 Å", "Ni": "8 Mg (4 at 2.57 and 4 at 2.61 Å) [cube]", "Rh": "10 Mg at 2.72 to 2.97 Å"}, "shortest_distances_of_other_pairs_Å": {"Ni–Rh": 3.21}, "lowest_mixture_of_other_formulas": [{"formula": "Mg2Rh", "space_group": "I4/mmm", "share_of_atoms": 0.55, "formation_energy_eV_per_atom": -0.429, "structure_is_from": "the Materials Project"}, {"formula": "Mg44Rh7", "space_group": "F-43m", "share_of_atoms": 0.283, "formation_energy_eV_per_atom": -0.228, "structure_is_from": "the Materials Project"}, {"formula": "MgNi2", "space_group": "P6_3/mmc", "share_of_atoms": 0.167, "formation_energy_eV_per_atom": -0.167, "structure_is_from": "the Materials Project"}], "energy_above_that_mixture_meV_per_atom": 33}, "structure": {"cell": {"a": 8.259, "c": 4.343}, "sites": [["Mg", "4f", 0.3763, 0.3763, 0], ["Mg", "8i", 0.0317, 0.3093, 0], ["Ni", "2a", 0, 0, 0], ["Rh", "4g", 0.2971, 0.7029, 0]], "relaxed_in": "r²SCAN", "before_relaxation": {"source": "a calculated one from the Alexandria database", "space_group": "P4_2/mnm", "cell": {"a": 8.363, "c": 4.349}, "sites": [["Mg", "4f", 0.3758, 0.3758, 0], ["Mg", "8i", 0.031, 0.3096, 0], ["Ni", "2a", 0, 0, 0], ["Rh", "4g", 0.2967, 0.7033, 0]]}}, "notes_on_the_results": {"notes": ["No lower state came from starting with parallel or opposed spins."]}, "run_times": {"relaxation_and_ground_state": ["The learned potential PET-OMat, first guess at the structure, which DFT may not use (18 atoms): 10 s on 4 vCPUs (AMD EPYC).", "r²SCAN single point, 7 runs (18 atoms): from 7 s (108 k-points, light settings) to 17 s (300 k-points) on 4 vCPUs (AMD EPYC), summing to 87 s.", "r²SCAN single point, 3 runs (spin-polarised, light settings): from 12 s (18 atoms, 108 k-points) to 28 s (36 atoms, 64 k-points) on 16 vCPUs (AMD EPYC), summing to 63 s.", "r²SCAN relaxation (18 atoms, 160 k-points, 5 steps): 8 s on 16 vCPUs (AMD EPYC).", "r²SCAN single point with band energies (18 atoms, 160 k-points, bands at 103 k-points): 12 s on 16 vCPUs (AMD EPYC).", "Together these used 29 vCPU-minutes."]}}